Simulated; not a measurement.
{"formula": "C5H6Cl3GeN", "space_group": "P2_1/c", "property": "orbital make-up of the electronic states", "method": {"name": "r²SCAN+rVV10, with Löwdin's projections of the states", "program": "our DFT code", "known_error": "In our tests on 61 crystals, our DFT code and VASP agreed within 0.05 eV on a centre and 1 point on a share nine times in ten, but another choice of orbitals often changes a share by 10 to 60% of itself, and typically moves a centre by 0.1 eV, or by 0.3 for an early metal's d and 0.7 for a metal's p."}, "notes": ["Our DFT code projects the states on free atoms' orbitals, made orthogonal by Löwdin's method, and our own script averages over energy, so counts and shares are approximate.", "A shell's centre is the mean energy of the middle 80% of its filled states, over all its element's atoms, and its marks are the means around their 10% and 90% points. Its count includes its share of the bonds, so a formally empty shell has one too.", "Energies are from the valence-band top, and states are counted down to −12 eV, or −17 for Ge 4s. A shell may have gaps between its marks, so its centre is a mean and needn't be a level. Weight in a distant band can pull a mark far out, and the centre too.", "The shares of the highest filled and the lowest empty state are means over any states that are degenerate with them. Those within 0.3 eV can differ, since a flatter band nearby can outweigh that state.", "The rest of the states lies in shells that aren't named, such as most elements' outer s, or in no orbital, as between the atoms.", "The remaining notes are on the crystal's structure and ground state.", "In a crystal of molecules, the gap in r²SCAN+rVV10 was typically 35 to 45% narrower than by G₀W₀ in our tests."], "caution": "Some of these results are doubtful; see the notes after them.", "values": {"filled_shells": {"N 2p": {"electrons_per_atom": 3.4, "centre_eV": -7.51, "lower_mark_eV": -11.9, "upper_mark_eV": -3.2}, "H 1s": {"electrons_per_atom": 0.6, "centre_eV": -6.75, "lower_mark_eV": -11.0, "upper_mark_eV": -4.3}, "Ge 4s": {"electrons_per_atom": 1.8, "centre_eV": -5.46, "lower_mark_eV": -11.5, "upper_mark_eV": -0.4}, "Ge 4p": {"electrons_per_atom": 1.4, "centre_eV": -2.67, "lower_mark_eV": -3.9, "upper_mark_eV": -0.4}, "C 2p": {"electrons_per_atom": 2.8, "centre_eV": -5.6, "lower_mark_eV": -10.3, "upper_mark_eV": -2.2}, "Cl 3p": {"electrons_per_atom": 5.5, "centre_eV": -2.26, "lower_mark_eV": -4.3, "upper_mark_eV": -1.2}}, "shares_within_0.3_eV_of_the_valence_band_top_percent": {"Cl 3p": 52, "Ge 4s": 28, "Ge 4p": 18, "C 2p": 1, "the rest": 1}, "shares_within_0.3_eV_of_the_conduction_band_bottom_percent": {"C 2p": 73, "N 2p": 21, "Ge 4p": 1, "Cl 3p": 1, "the rest": 4}, "shares_of_the_highest_filled_state_percent": {"Cl 3p": 51, "Ge 4s": 30, "Ge 4p": 17, "C 2p": 1, "the rest": 1}, "shares_of_the_lowest_empty_state_percent": {"C 2p": 70, "N 2p": 20, "Ge 4p": 4, "Cl 3p": 1, "the rest": 4}}, "structure": {"cell": {"a": 8.669, "b": 9.316, "c": 11.177, "beta": 102.02}, "sites": [["N", "4e", 0.2375, 0.1383, 0.0534], ["H", "4e", 0.0756, 0.051, 0.6028], ["H", "4e", 0.0827, 0.1907, 0.1639], ["H", "4e", 0.2353, 0.0335, 0.0798], ["H", "4e", 0.2362, 0.527, 0.9509], ["H", "4e", 0.3892, 0.089, 0.9393], ["H", "4e", 0.3962, 0.1558, 0.3682], ["Ge", "4e", 0.2671, 0.7239, 0.2249], ["C", "4e", 0.146, 0.1262, 0.5635], ["C", "4e", 0.1489, 0.2325, 0.0998], ["C", "4e", 0.2352, 0.0842, 0.4794], ["C", "4e", 0.3242, 0.1743, 0.9718], ["C", "4e", 0.325, 0.1853, 0.4331], ["Cl", "4e", 0.0618, 0.6093, 0.6926], ["Cl", "4e", 0.267, 0.6908, 0.4324], ["Cl", "4e", 0.4617, 0.6017, 0.7543]], "relaxed_in": "r²SCAN+rVV10", "starting_structure": "a measured one from the Crystallography Open Database"}, "ground_state": {"method": "r²SCAN+rVV10", "program": "our DFT code", "energy_above_hull_meV_per_atom": 141, "magnetic_order": "none"}, "notes_on_the_results": {"notes": ["What a shell has below the lowest energy that is counted, as in the 2s bands of N, O and F, is left out, so its count can be short. That limit may run through a band here, so the marks and centres of N 2p, H 1s and C 2p may depend on it."]}, "run_times": {"this_property": ["Our DFT code, r²SCAN+rVV10 single point with density of states (64 atoms, 3×3×3 k-mesh, 210-point k-mesh for the density of states): 3.3 min on 16 vCPUs (Intel Xeon)."]}}